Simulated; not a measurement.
{"formula": "CeRu4Sb12", "space_group": "Im-3", "property": "the elastic constants, and the bulk, shear and Young's moduli", "method": {"name": "small strains, starting from the crystal as relaxed in optB86b-vdW", "program": "VASP 6.6.1", "run_in": "optB86b-vdW", "as_run": ["VASP strained the relaxed crystal, in optB86b-vdW."], "in_general": "The cell is strained slightly along each independent direction, its atoms are relaxed, and the elastic constants are read from the stresses, in the ground state's own method and magnetic order. The moduli are Hill's means for a dense polycrystal at 0 K. They say how a perfect crystal gives at first, and nothing of when it yields or breaks. Our DFT code, VASP or ABINIT gives the forces and stresses, and our own scripts fit the constants to them. Outside our DFT code they also relax the atoms, and they correct VASP's stress for its cutoff."}, "notes": ["VASP strained the relaxed crystal, in optB86b-vdW."], "values": {"bulk_modulus_in_GPa": 100, "shear_modulus_in_GPa": 58, "Young's_modulus_in_GPa": 145}, "structure": {"cell": {"a": 9.322}, "sites": [["Ce", "2a", 0, 0, 0], ["Ru", "8c", 0.25, 0.25, 0.25], ["Sb", "24g", 0, 0.1575, 0.3385]], "relaxed_in": "optB86b-vdW", "starting_structure": "a calculated one from the Materials Project"}, "notes_on_the_results": {"notes": ["Elastic constants in GPa (atoms relaxed under strains of about 1%): C₁₁ = 206, C₁₂ = 46.6, C₄₄ = 46.3.", "A polycrystal, by Hill's mean: bulk modulus 99.8 GPa, shear modulus 57.7 GPa, Young's modulus 145 GPa, Poisson's ratio 0.26."]}, "run_times": {"this_calculation": ["The learned potential PET-OMat, finite-difference Hessian to precondition DFT's relaxation, 2 runs (17 atoms): 8 s each on 4 vCPUs (Intel Xeon).", "VASP, optB86b-vdW relaxation in a fixed cell for the elastic constants, 2 runs (17 atoms, 7×7×7 k-mesh): 4.1 h (3 steps) and 4.1 h (4 steps) on 32 vCPUs.", "VASP, optB86b-vdW relaxation in a fixed cell for the elastic constants, with its SCF unconverged (17 atoms, 7×7×7 k-mesh): 4.3 h on 32 vCPUs (Intel Xeon).", "VASP, check of an input that wasn't run for the elastic constants, unfinished: 2 s on 32 vCPUs (AMD EPYC).", "Together these used 401 vCPU-hours."]}}